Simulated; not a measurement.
{"formula": "K3I2Br", "space_group": "P-3m1", "property": "spin–orbit splittings at the band edges", "method": {"name": "r²SCAN with spin–orbit coupling", "program": "dft", "known_error": "In our tests on 11 semiconductors with no atom heavier than tellurium, r²SCAN's split-off energies were typically 5% under the measured ones (in Carrier and Wei, arXiv:cond-mat/0403409), while its gaps are usually too narrow, and its spin splittings have had only one test against measurement (Sakano et al., arXiv:1205.3005)."}, "notes": ["The bands, and so the gap, were made self-consistent with spin–orbit coupling, with no atom moved.", "The crystal has an inversion, which with time reversal keeps every level twofold, so no band's spins are split.", "The remaining notes are on the crystal's structure and ground state.", "The gap of a halide in r²SCAN+rVV10 is typically 25 to 35% too narrow, by our tests.", "With spin–orbit coupling a gap in r²SCAN+rVV10 is usually too narrow, so it needn't be nearer the real one than the gap without."], "values": {"r²SCAN_gap_without_the_coupling_eV": 4.55, "r²SCAN_gap_with_the_coupling_eV": 4.24, "valence_top_at": "Γ", "conduction_bottom_at": "Γ", "valence_spin_splitting_meV": 0, "valence_spin_splitting_coefficient_α_eV_Å": 0, "conduction_spin_splitting_meV": 0, "conduction_spin_splitting_coefficient_α_eV_Å": 0}, "structure": {"cell": {"a": 4.842, "c": 11.87}, "sites": [["K", "1a", 0, 0, 0], ["K", "2d", "1/3", "2/3", 0.3495], ["I", "2d", "1/3", "2/3", 0.8252], ["Br", "1b", 0, 0, 0.5]], "relaxed_in": "r²SCAN+rVV10", "starting_structure": "a calculated one from the Materials Project"}, "ground_state": {"method": "r²SCAN+rVV10", "program": "dft", "energy_above_hull_meV_per_atom": 5, "magnetic_order": "none"}, "notes_on_the_results": {"notes": ["Without the coupling, neither edge is a threefold level that lies clear of the other bands, so no split-off energy is given."]}, "run_times": {"this_property": ["r²SCAN single point, 2 runs (6 atoms): 4 s (50 k-points) and 14 s (243 k-points) on 4 vCPUs (Intel Xeon).", "r²SCAN single point with band energies, 2 runs (6 atoms, 50 k-points): 3 s (bands at 3 k-points) and 6 s (bands at 51 k-points) on 4 vCPUs.", "r²SCAN+SOC single point with band energies (6 atoms, 50 k-points, with a search for the band edges over many further k-points): 6 s on 16 vCPUs (AMD EPYC).", "Together these used 3.4 vCPU-minutes."]}}